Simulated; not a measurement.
{"formula": "Li3IBr2", "space_group": "Imm2", "property": "relaxed structure and formation energy", "method": {"name": "r²SCAN+rVV10", "program": "dft"}, "notes": ["A learned potential took the relaxation's first steps, and DFT finished it. No distortion of lower symmetry was looked for, except any that an order of spins or orbitals brings, so the crystal may be unstable against one.", "The values with spin–orbit coupling rest on a further run, with no atom moved. All the others leave it out.", "The hull is built from a list of measured and predicted phases of these elements, in the same method. Most of those were relaxed by a learned potential and then loosely by DFT, which in a few left the potential's cell as it was.", "A label such as Li1 counts that element's sites, in the structure's order.", "The formation energy is relative to bcc Li, solid I₂ and solid Br₂.", "The gap of a halide in r²SCAN+rVV10 is typically 25 to 35% too narrow, by our tests.", "With spin–orbit coupling a gap in r²SCAN+rVV10 is usually too narrow, so it needn't be nearer the real one than the gap without."], "values": {"formation_energy_eV_per_atom": -1.596, "energy_above_hull_meV_per_atom": 17, "cohesive_energy_eV_per_atom": 3.14, "band_gap_eV": 4.8, "gap_is_direct": false, "least_direct_gap_eV": 4.84, "density_g_per_cm3": 3.17, "volume_Å3_per_atom": 26.82, "magnetic_order": "none", "formation_energy_with_spin_orbit_eV_per_atom": -1.588, "band_gap_with_spin_orbit_eV": 4.67, "least_direct_gap_with_spin_orbit_eV": 4.67, "dimensions_of_bonding": 3, "is_polar": true, "nearest_neighbours_Å": {"Li–Br": 2.52, "Li–I": 2.72}, "neighbours": {"Li1": "2 Br at 2.52 Å and 2 I at 2.72 Å [LiBr₂I₂ tetrahedron, angles 103 to 118°]", "Li2": "3 Br (1 at 2.52 and 2 at 2.53 Å) and 1 I at 2.75 Å [LiBr₃I tetrahedron, angles 106 to 114°]", "I": "4 Li (2 at 2.72 and 2 at 2.75 Å)", "Br": "4 Li (2 at 2.52 and 2 at 2.53 Å)"}, "lowest_mixture_of_other_formulas": [{"formula": "LiBr", "space_group": "Fm-3m", "share_of_atoms": 0.667, "formation_energy_eV_per_atom": -1.736, "structure_is_from": "the Materials Project"}, {"formula": "LiI", "space_group": "Fm-3m", "share_of_atoms": 0.333, "formation_energy_eV_per_atom": -1.365, "structure_is_from": "the Materials Project"}], "energy_above_that_mixture_meV_per_atom": 17}, "structure": {"cell": {"a": 4.258, "b": 12.755, "c": 5.926}, "sites": [["Li", "2a", 0, 0, 0], ["Li", "4d", 0, 0.3225, 0.0513], ["I", "2b", 0, 0.5, 0.7869], ["Br", "4d", 0, 0.1697, 0.7826]], "relaxed_in": "r²SCAN+rVV10", "before_relaxation": {"source": "a calculated one from the Alexandria database", "space_group": "Imm2", "cell": {"a": 4.311, "b": 12.932, "c": 6.06}, "sites": [["Li", "2a", 0, 0, 0], ["Li", "4d", 0, 0.3229, 0.0478], ["I", "2b", 0, 0.5, 0.7844], ["Br", "4d", 0, 0.1694, 0.781]]}}, "notes_on_the_results": {"notes": ["Through its 2 I and 2 Br, Li1 shares corners with 12 Li (Li–Br/I–Li 103 to 111°). Through its 1 I and 3 Br, Li2 shares corners with 12 Li (Li–Br/I–Li 108 to 114°).", "Another structure of this formula, one from Alexandria in space group Cc, is level with the crystal, and has nearly the same volume.", "No moments survive from a start with parallel spins.", "The band gap is indirect, from the zone-boundary point k = (0, 1, 0) to Γ. The least direct gap lies at Γ. Here k is in the reciprocal axes of the conventional cell."], "on_the_method": {"known_error": "On compounds with a large volume per atom in our tests, it missed measured formation enthalpies by 0.06 eV per atom and volumes by 1.7% on average. Its competing phases and elements may have used any of our builds. Put on one zero, their energies agreed within 0.13 meV per atom in nine of ten, but about one magnetic run in fifty ended in another state."}}, "run_times": {"relaxation_and_ground_state": ["The learned potential PET-MAD, first guess at the structure, which DFT may not use (6 atoms): 18 s on 4 vCPUs (AMD EPYC).", "r²SCAN+rVV10 single point, 3 runs (6 atoms): from 10 s (48 k-points) to 20 s (72 k-points, spin-polarised) on 4 vCPUs (Intel Xeon), summing to 47 s.", "r²SCAN+rVV10 relaxation (6 atoms, 72 k-points, 4 steps): 18 s on 4 vCPUs (Intel Xeon).", "r²SCAN+rVV10 single point with band energies, 2 runs (6 atoms, 64 k-points): 6 s (bands at 19 k-points) and 18 s (bands at 78 k-points) on 4 vCPUs (Intel Xeon).", "r²SCAN+rVV10+SOC single point with band energies (6 atoms, 48 k-points, bands at 7 k-points): 12 s on 4 vCPUs (Intel Xeon).", "r²SCAN+rVV10+SOC single point with band energies (6 atoms, 48 k-points, with a search for the band edges over many further k-points): 8 s on 16 vCPUs (Intel Xeon).", "Together these used 10 vCPU-minutes."]}}